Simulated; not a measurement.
{"formula": "Y2Ni2In", "space_group": "Cmmm", "property": "phonon-limited electrical resistivity", "method": {"name": "Harmonic phonons and their coupling to the electrons by linear response in r²SCAN, without spin–orbit coupling, and then the Boltzmann equation, whose result our own script scales to the converged plasma energy", "program": "dft", "known_error": "In our tests it gave 0.35 to 1.6 times the measured resistivities of 37 compounds, and typically 0.85 times."}, "notes": ["The mesh of phonons stands for a supercell 11 Å wide. The electrons' smearing of 0.4 eV, with which the phonons were calculated, can hide a weak charge-density wave. For the sums over the Fermi surface, the phonons and their coupling were interpolated onto a much denser mesh.", "The resistivity that is given without an axis is the inverse of the conductivity's mean over directions, the mean free path is a mean too, and the plasma energy a root mean square.", "In our tests on 20 superconductors, λ in r²SCAN was typically 1.5 times the value inferred from experiment."], "caution": "Some of these results are doubtful; see the notes after them.", "structure": {"cell": {"a": 3.856, "b": 14.214, "c": 3.71}, "sites": [["Y", "4i", 0, 0.1372, 0], ["Ni", "4j", 0, 0.2995, 0.5], ["In", "2c", 0.5, 0, 0.5]], "relaxed_in": "r²SCAN", "starting_structure": "a calculated one from the Materials Project"}, "values": {"resistivity_300K_microohm_cm": 18, "resistivity_by_axis_300K_microohm_cm": {"a": 12, "b": 43, "c": 16}, "resistivity_rise_300K_percent_per_K": 0.35, "resistivity_77K_microohm_cm": 3.2, "resistivity_of_8nm_wire_along_best_of_three_axes_300K_microohm_cm": 17, "current_weighted_mean_free_path_300K_nm": 8.6, "drude_lifetime_300K_fs": 15, "electronic_thermal_conductivity_by_wiedemann_franz_300K_W_per_m_K": 41, "plasma_energy_eV": 4.4, "plasma_energy_by_axis_eV": {"a": 5.2, "b": 2.6, "c": 4.8}, "root_mean_square_fermi_speed_1e6_m_per_s": 0.54, "states_of_both_spins_at_fermi_level_per_eV_per_atom": 0.51, "electron_phonon_coupling_lambda": 0.27, "transport_electron_phonon_coupling": 0.29, "phonon_energy_below_which_half_of_the_transport_coupling_lies_meV": 14, "phonon_energy_below_which_half_of_the_resistivity_at_77K_lies_meV": 13}, "ground_state": {"method": "r²SCAN", "program": "dft", "energy_above_hull_meV_per_atom": 0, "magnetic_order": "none"}, "notes_on_the_results": {"notes": ["In μΩ cm, the resistivity is 1207 times the transport coupling, λ_tr, over the square of the plasma energy in eV, times 0.97 for how fully 300 K excites the phonons, and times 0.98 for the rest: the current favours the states that scatter least, and the bands change within kT of the Fermi level. The rise with temperature and the value at 77 K are by Ziman's formula, which at 77 K lay 10 to 80% above the full Boltzmann equation in our tests.", "The wire is a square one along a, the best of three directions at right angles, whose walls scatter every electron diffusely. Wires in other directions may differ: in our two tests on cubic metals, they gave up to 7% more in NiAl, and about twice as much in ReO₃.", "The mean free path isn't scaled to the converged plasma energy, and its convergence with the mesh for the Fermi surface wasn't checked. With an eighth of the points on the mesh for the Fermi surface, the resistivity comes out 5% lower, and changes by up to 10% along single directions, and the wire's differs by 6%. That is usually mostly the coarser mesh's own error, and no error bar. The full mesh's density of states is within 3% of the converged one. The phonons' own mesh wasn't refined. The phonons were calculated directly at none of the wavevectors that would double the primitive cell, so an instability there could be missed."]}, "run_times": {"this_property": ["r²SCAN single point, 2 runs (5 atoms): 7 s (100 k-points) and 16 s (880 k-points) on 4 vCPUs (AMD EPYC).", "r²SCAN relaxation (5 atoms, 384 k-points, 5 steps): 18 s on 4 vCPUs (AMD EPYC).", "r²SCAN DFPT electron–phonon coupling with its ground state, Boltzmann resistivity and Eliashberg equations (5 atoms, 405 k-points, 15-point q-mesh, 7,680-point fine k- and q-mesh): 21 min on 60 vCPUs (AMD EPYC).", "Together these used 21 vCPU-hours."]}}